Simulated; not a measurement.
{"formula": "Ba3CeCr2O9", "space_group": "C2", "property": "effective masses", "method": {"name": "r²SCAN+U without spin–orbit coupling or phonons, as the bare bands' conductivity masses, averaged over each edge's carriers at 300 K", "program": "The DFT code and BoltzTraP2 26.3.1"}, "notes": ["A carrier's mass is the harmonic mean over directions.", "The distance to the next band is the least at one k-point, among the states within 0.1 eV of the edge.", "The moments are held in their order, which a real crystal may have lost at 300 K. Another order, even of nearly the same energy, can halve or double a heavy mass.", "Values are capped at 50 mₑ. A heavier mass is only rough, and the interpolation's noise can make it far too light.", "These masses can depend strongly on the U, and with the same U two codes differed by a quarter in one of our tests. Real carriers in such a crystal may hop as small polarons, which are left out.", "The remaining notes are on the crystal's structure and ground state.", "r²SCAN+U can choose the wrong magnetic order, or give one to a crystal that really has none.", "With a U, an order of the d orbitals can distort a crystal far more than it really does."], "caution": "Some of these results are doubtful; see the notes after them.", "structure": {"cell": {"a": 9.934, "b": 5.795, "c": 7.126, "beta": 90.69}, "sites": [["Ba", "2a", 0, 0, 0], ["Ba", "4c", 0.1675, 0.4997, 0.6818], ["Ce", "2b", 0, 0.9988, 0.5], ["Cr", "4c", 0.1647, 0.4935, 0.1559], ["O", "2a", 0, 0.5063, 0], ["O", "4c", 0.086, 0.2637, 0.3153], ["O", "4c", 0.0869, 0.7317, 0.3138], ["O", "4c", 0.1834, 0.0049, 0.6852], ["O", "4c", 0.2452, 0.2671, 0.0062]], "relaxed_in": "r²SCAN+U (U = 1 eV on Ce and 1 eV on Cr)", "starting_structure": "a calculated one from the Alexandria database"}, "values": {"electron_mass_mₑ": 24, "electron_masses_by_direction_mₑ": {"along b": 12, "at 18° from [101]": 34, "along [10−1]": "over 50"}, "electron_density_of_states_mass_mₑ": 19, "effective_density_of_conduction_states_at_300_K_per_cm3": 2.1e+21, "distance_to_the_next_conduction_band_of_its_spin_eV": 0.0, "hole_mass_mₑ": 6.3, "hole_masses_by_direction_mₑ": {"along b": 2.3, "at 15° from [10−1]": 28, "at 4° from [101]": "over 50"}, "hole_density_of_states_mass_mₑ": 10, "effective_density_of_valence_states_at_300_K_per_cm3": 8.1e+20, "distance_to_the_next_valence_band_of_its_spin_eV": 0.01}, "ground_state": {"method": "r²SCAN+U", "program": "dft", "energy_above_hull_meV_per_atom": 67, "magnetic_order": "antiferromagnetic"}, "notes_on_the_results": {"notes": ["Electrons: 11.6 mₑ along b, 34.2 at 18° from [101] and 80 along [10−1], with a harmonic mean of 23.5. Their density-of-states mass, with all bands and valleys, is 19.0 mₑ. At the edge's own wavevector, the next band of its spin lies 0.06 eV higher. Among the states within 0.1 eV of the edge, that vertical distance falls to zero.", "Holes: 2.28 mₑ along b, 27.5 at 15° from [10−1] and 220 at 4° from [101], with a harmonic mean of 6.25. Their density-of-states mass, with all bands and valleys, is 10.1 mₑ. At the edge's own wavevector, the next band of its spin lies 0.07 eV lower. Among the states within 0.1 eV of the edge, that vertical distance falls to about 0.01 eV.", "The gap of these bands, 0.86 eV, is well under HSE06's, 2.48, but HSE06 can overstate the gaps of such compounds, so either may be the nearer.", "The conduction band may be cerium's 4f, which r²SCAN misplaces.", "The magnetic cell is twice as large as the crystal's primitive cell. That folds the bands, so the next band can be the same one, brought from another wavevector.", "The remaining notes are on the crystal's structure and ground state.", "The crystal's relaxation began in space group P-3m1 with 15 atoms in the primitive cell, and didn't keep that symmetry.", "In our tests on oxides of tetravalent or pentavalent Cr, so narrow a gap in r²SCAN with a U was typically a quarter of HSE06's. So it may be several times too narrow, though the only one that we could set against measurement was too wide."], "on_the_method": {"known_error": "We have no test on magnets or on bands as narrow as its electrons' and holes', whose masses depend strongly on the functional and the U, and whose real carriers often hop as small polarons."}}, "run_times": {"this_property": ["r²SCAN+U single point with band energies, 5 runs (30 atoms, 128 k-points, spin-polarised): from 81 s (bands at 2 k-points) to 11 min (bands at 320 k-points) on 16 vCPUs (Intel Xeon), summing to 29 min.", "BoltzTraP2, band interpolation and Boltzmann transport (30 atoms, 12 bands, 179 irreducible k-points): 4 s on 4 vCPUs (Intel Xeon).", "Together these used 7.8 vCPU-hours."]}}